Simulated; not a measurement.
{"formula": "FeAs4", "space_group": "C222_1", "property": "point defect", "of": {"defect": "interstitial H"}, "method": {"name": "r²SCAN supercell at one k-point, searched from several starting structures in PBEsol, corrected for its size, and set against HSE06's band edges", "program": "VASP 6.6.1, with our DFT code for the band edges and the permittivity, and pydefect 0.10.1 for the correction", "known_error": "Hydrogen's levels were 0.07 eV from measured ones on average in eight semiconductors; formation energies were 0.5 eV off for Schottky and Frenkel pairs, nearly all in halides, and a like calculation of neutral oxygen vacancies was 0.8 eV off."}, "notes": ["Charges from +1 to −1 were calculated, in a supercell of 60 atoms whose images lie 11.0 Å apart. There, at one mean-value k-point, away from Γ, VASP relaxed 14 defect structures with PBEsol, and then, with r²SCAN, the best at each charge that the defect held. A relaxation stops, often at its first step in the second functional, once it is predicted to gain under 4 meV more in the first or 8 meV in the second, and that gain is counted. One that runs out of steps may have up to 50 meV left. The size correction (after Kumagai and Oba) uses a static permittivity of 28 to 33 by axis.", "H₂ is taken as no richer than at 1000 K and 1 bar, and all else is at 0 K.", "The remaining notes are on the crystal's structure and ground state.", "r²SCAN puts the magnetic metals Cr, Fe and Co too low in energy beside many of their compounds, so one that has been made can seem unstable, most of all where that element is among its competing phases."], "caution": "The crystal's structure or ground state is in some doubt; see the notes after the results.", "values": {"host_band_gap_eV": 1.5, "stable_charges": [1, -1], "transition_levels": [{"charges": "+1/-1", "above_valence_band_eV": 1.38, "below_conduction_band_eV": 0.12}], "formation_energy_with_fermi_level_at_valence_band_top_eV": {"+1": 0.55, "-1": 3.3}, "formation_energy_with_fermi_level_in_mid_gap_eV": 1.29, "growth_for_these_energies": {"favours_the_defect": "most", "chemical_potentials_from_elements_at_0_K_eV": {"H": -0.71}, "in_equilibrium_with": ["H₂ gas at 1000 K and 1 bar"]}}, "structure": {"cell": {"a": 5.389, "b": 10.97, "c": 5.931}, "sites": [["Fe", "4b", 0, 0.1787, 0.25], ["As", "8c", 0.1815, 0.1881, 0.6242], ["As", "8c", 0.2189, 0.4772, 0.7022]], "relaxed_in": "r²SCAN", "starting_structure": "a calculated one from the Alexandria database"}, "ground_state": {"method": "r²SCAN", "program": "our DFT code", "energy_above_hull_meV_per_atom": 30, "magnetic_order": "none"}, "notes_on_the_results": {"notes": ["Aligned by the mean electrostatic potential, HSE06's valence-band top lies 0.59 eV below r²SCAN's, and its conduction-band bottom 0.36 eV above r²SCAN's, whose gap is 0.55 eV with the supercell's settings. Unless it is said below, a deep level stays put while those edges move, so its depth changes by that edge's shift.", "The level (+1/−1) takes more than one electron at once (negative U), and there the charge 0 lies 0.11 eV higher by a hydrogen-like estimate.", "At a charge of +1, it has 1 Fe at 1.50 Å. At a charge of −1, it has 1 As at 1.59 Å.", "The level (+1/−1) lies inside r²SCAN's own conduction band, and would leave the gap if it moved with that edge to HSE06's. Only its likeliest places were calculated, so a lower one may have been missed. Only the nearest neighbours are listed, so longer bonds may be left out. HSE06 may make the gap of a non-magnetic compound of Fe far too wide, as it does pyrite's by over 1 eV, so levels may lie nearer one edge or both than is given. The edges' error also passes into the formation energies of charged states, and of those with a shallow or localised carrier.", "The remaining notes are on the crystal's structure and ground state.", "Another structure of this formula, one built by analogy with a form of FeP₄, in space group C2/c, lies 13 meV per atom below the crystal.", "At its size, the gap in r²SCAN is typically 20 to 40% too narrow, by our tests, and can be under half the real one."]}, "run_times": {"this_property": ["Our DFT code, r²SCAN single point (10 atoms, 72 k-points): 19 s on 4 vCPUs (Intel Xeon).", "Our DFT code, HSE06 single point with band energies (10 atoms, 90 k-points, bands at 10 k-points): 3.8 min on 16 vCPUs (Intel Xeon).", "Our DFT code, r²SCAN single point with band energies (10 atoms, 135 k-points, bands at 4 k-points): 19 s on 4 vCPUs (Intel Xeon).", "Our DFT code, r²SCAN DFPT Γ-point phonons, permittivity and Born charges with their ground state (10 atoms, 240 k-points, further k-points of its own for the field's response): 72 s on 16 vCPUs (Intel Xeon).", "pydefect, finite-size charge corrections, 14 runs: 2 to 3 s each on 4 vCPUs (AMD EPYC), summing to 37 s.", "Its runs, timed or not, include those on the perfect crystal, and any on an element, but not those behind its hull of competing phases."]}}